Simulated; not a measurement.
{"formula": "C2H3O3PPb", "space_group": "R-3", "property": "lattice thermal conductivity", "of": {"temperature_K": 600}, "method": {"name": "the phonons' Boltzmann equation with three-phonon, four-phonon and isotope scattering, and wave-like tunnelling between branches, on forces from r²SCAN+rVV10", "program": "The DFT code, phono3py 4.13 and FourPhonon 1.3, with our own scripts for the force constants", "known_error": "In our tests near 300 K, some in PBEsol, crystals that were too anharmonic for this method or had imaginary modes came out at 0.3 to 4 times the measured value."}, "notes": ["An element's sites are numbered in the order in which the structure lists them.", "Wavevectors q are in the reciprocal axes of the conventional cell. After ≡ comes the shortest equivalent one.", "The vibrations are calculated without spin–orbit coupling, which can shift them with such heavy atoms.", "The remaining notes are on the crystal's structure and ground state.", "The gap in r²SCAN+rVV10 is typically 20 to 30% too narrow, by our tests."], "caution": "Some of these results are doubtful; see the notes after them.", "values": {"conductivity_W_per_m_K": null}, "structure": {"cell": {"a": 19.703, "c": 6.841}, "sites": [["Pb", "18f", 0.0487, 0.4464, 0.3603], ["H", "18f", 0.0267, 0.0761, 0.3141], ["H", "18f", 0.0359, 0.8973, 0.8329], ["H", "18f", 0.0901, 0.8755, 0.3521], ["C", "18f", 0.0174, 0.1212, 0.2505], ["C", "18f", 0.0705, 0.1968, 0.2708], ["P", "18f", 0.0578, 0.4516, 0.8382], ["O", "18f", 0.009, 0.4045, 0.0137], ["O", "18f", 0.0159, 0.761, 0.9468], ["O", "18f", 0.0117, 0.474, 0.6973]], "relaxed_in": "r²SCAN+rVV10", "starting_structure": "a measured one from the Crystallography Open Database"}, "ground_state": {"method": "r²SCAN+rVV10", "program": "dft", "energy_above_hull_meV_per_atom": 142, "magnetic_order": "none"}, "notes_on_the_results": {"notes": ["The conductivity isn't settled, since at 600 K the calculated widths of its phonons are on average 72.9% of their frequencies, counting none as over 100%, and we trust this perturbation theory only up to 8%. Without four-phonon scattering, whose calculated rates are unsure once they are so high, the mean width would be 9.6%. The fitted force constants give no imaginary phonon.", "The solution itself came to 3.61 W/(m K), as a mean over directions. That and the figures below may be far off, and count as no values. In our tests, crystals that were too anharmonic mostly came out at 0.4 to 0.9 times their measured conductivities, but CuI at 4 times. The force constants were fitted to the forces in 48 randomly displaced supercells, with Born charges found by perturbation theory with r²SCAN.", "By direction, the solution came to 4.16 W/(m K) in the plane of a and b, and 2.50 along c.", "The heat capacity is 2.38 MJ/(m³ K). In displacements as large as classical thermal motion's, the cubic forces are 21% of the harmonic ones. The strongest bonds set that figure, which says little of a loosely held atom. Over all the modes, most of which carry little heat, the phonons' widths are on average 72.9% of their frequencies, and would be 9.6% without four-phonon scattering. Four-phonon collisions make 79% of the scattering of those that carry the heat.", "Half of the heat is carried by phonons below 43 cm⁻¹, and nine tenths below 1106, in a spectrum that reaches 3201 and whose widest gap runs from 1647 to 3101. Half is carried by free paths of over 0.20 nm, in modes that hold 0.81% of the heat capacity. Half is carried by phonons that are faster than 1.5 km/s, and half by those that live longer than 0.11 ps. These medians follow whichever modes still carry the heat, so more scattering can raise them.", "By frequency, in steps of 200 cm⁻¹ from zero, the shares of the heat are 62, 6, 4, 1, 0 and 26%. By branch, counted from the lowest at each wavevector, the first 6 carry 15, 12, 16, 8, 1 and 1%, and the other 174 together 46%.", "These are the 8 modes with the largest shares of the heat on this mesh of 135 wavevectors, each with its number of equivalent wavevectors, its frequency, speed and lifetime, and their joint share: branch 3 at q = (1/3, 0, 0), ×6, 16 cm⁻¹, 2.2 km/s, 1.1 ps, 12.7%; branch 2 at q = (1/3, 0, 0), ×6, 11 cm⁻¹, 1.6 km/s, 0.57 ps, 3.5%; branch 1 at q = (0, 1/3, 1/5), ×6, 18 cm⁻¹, 1.5 km/s, 0.47 ps, 3.3%; branch 1 at q = (1/3, 0, 0), ×6, 9 cm⁻¹, 1.4 km/s, 0.56 ps, 2.6%; branch 4 at q = (0, 0, 1/5), ×2, 43 cm⁻¹, 3.5 km/s, 0.14 ps, 2.6%; branch 4 at q = (1/3, 0, 1/5), ×6, 42 cm⁻¹, 3.0 km/s, 0.09 ps, 2.6%; branch 2 at q = (2/3, 0, 0), ×6, 20 cm⁻¹, 1.4 km/s, 0.59 ps, 2.3%; branch 1 at q = (1/3, 0, 1/5), ×6, 18 cm⁻¹, 1.5 km/s, 0.30 ps, 2.3%. The modes nearest Γ also stand for the longer waves that the mesh misses, so their shares, and those of the lowest frequencies, depend on the mesh. The four-phonon rates are sampled at random, so the lifetime and share of a mode that is scattered mostly that way can be far off.", "It would be 3% higher without four-phonon scattering, the same with one isotope of each element, and the same by relaxation times. Tunnelling between modes gives 100% of it, or 3.6 W/(m K), which is left out of the shares of the heat above. In grains of 100 nm, whose walls scatter every phonon, it is 3.61 W/(m K), or 100% as much. That includes 3.6 W/(m K) of tunnelling, which was calculated again with the walls' scattering added to the modes' widths. Of the heat in those grains, tunnelling aside, half is carried below 43 cm⁻¹ and nine tenths below 1106, and the lowest three branches carry 43%. With tunnelling, the conductivity within such a grain is 4.16 W/(m K) along a, 4.16 along b and 2.50 along c. Tunnelling isn't calculated again for the mean values without four-phonon scattering and with one isotope of each element, but is held at 3.6 W/(m K).", "By the fitted force constants, the lowest optical mode at Γ is 30 cm⁻¹, moving the atoms mostly perpendicular to c, with 50% of its kinetic energy on Pb, 24% on C (16% on C1) and 13% on O; and the lowest mode of the waves that double the cell, at q = (0, 1/2, 1) ≡ (1/2, 1/2, 0), is 18 cm⁻¹, moving the atoms mostly perpendicular to c, with 66% of its kinetic energy on Pb and 16% on O. Under 40 cm⁻¹ the fit can be off by tens of cm⁻¹, and can hide a weak instability. A mode can be low because its atoms are heavy, so these shares needn't show which atom is held most loosely.", "At 600 K its phonons are strongly damped. Heat then also shifts their frequencies, which is left out, and can change the value by a third or more. The widths and the four-phonon share may be too high, and the conductivity too low, since the crystal has stiff bonds, with phonons up to 3201 cm⁻¹, and where such bonds swing, as in a molecular ion, this method can overstate four-phonon scattering. Hydrogen's zero-point motion is large, and its effect on the force constants is left out. In our test, r²SCAN gave LiH 1.5 times its measured conductivity, and NaH 3 times a pressed pellet's.", "In its harmonic spectrum, by frozen waves, a mode at Γ or on the zone's boundary is too soft, beside the calculation's noise, to be sure of its frequency or that it's real."]}, "run_times": {"this_property": ["Drawing of randomly displaced supercells: 8 s on 4 vCPUs (Intel Xeon).", "r²SCAN+rVV10 single point, 52 runs: from 13 s (240 atoms, 2 k-points) to 1.8 min (300 atoms, 4 k-points) on 16 vCPUs, summing to 37 min.", "r²SCAN DFPT permittivity and Born charges with their ground state (60 atoms, 16 k-points, further k-points of its own for the field's response): 18 s on 16 vCPUs (AMD EPYC).", "phono3py and FourPhonon, phonon Boltzmann transport with three-phonon scattering and randomly sampled four-phonon processes, after a fit of force constants to given forces (60 atoms, 135 three-phonon q-points): 30 min on 16 vCPUs (Intel Xeon).", "Together these used 18 vCPU-hours."]}}